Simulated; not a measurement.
{"film": "amorphous In–Ga oxide (In:Ga = 1:1)", "defect": "one added H", "method": "Plane-wave PAW DFT in VASP 6.6.1, with the potentials In_d, Ga_d_GW, Zn, O and H, at 450 eV, in a periodic amorphous cell of about 72 metal atoms, made self-consistent at the one k-point (¼, ¼, ¼). Each run begins with a rough one in PBEsol, which in a charged cell gives a BRMIX warning, as it starts from neutral atoms. Every run is a single point at a structure that r²SCAN relaxed in our DFT code, in a cell that a learned potential had quenched. A defect's structure is a minimum from a search about one site. It needn't be the lowest there, nor its charge the stable one. The cell has one defect for about 100 O, and a uniform background cancels any charge. Its O are matched to the perfect film's by the least movement, which also names any vacant site, and a distance from the defect is from the nearest of that site and its H. r²SCAN and LAK are meta-GGAs, and HSE06 is a screened hybrid. A shift is a core electron's binding energy, as XPS sees it, less its element's mean in the perfect cell. An initial-state shift has no hole, and is that of the depth of r²SCAN's 1s level, for the metals too. A shift with the hole comes from the cost in total energy of taking an electron from one atom's O 1s, In 3d, Ga 2p or Zn 2p shell and out of the cell, while the valence electrons relax, without spin, and the atoms and the other core electrons are held. That cost less the 1s level's depth is set against its mean over eight O, or two atoms of that metal, drawn at random from the perfect cell, and the difference is added to the initial-state shift. A defect's cell is aligned with the perfect one on the levels of the half of the atoms that lie furthest from the defect. The atoms described are any hydroxyl's O, the nearest metal to any H on metal and, where electrons are trapped, the nearby metal or pair of metals whose spheres gain most s electrons in r²SCAN. Beside an H, those must also match the metals that hold the electrons in our DFT code. If that leaves no O or no metal, the most changed one is added, which is that within 4 Å whose 1s level the defect moves most, up or down. In, Ga and Zn count as bonded to O within 2.65, 2.35 and 2.5 Å, and to H within 2.45, 2.2 and 2.25, and H to O within 1.3.", "film's_making": "The film is modelled by 8 cubic, periodic and stoichiometric cells of 180 atoms, with no surface and no hydrogen of their own. A learned potential cooled each from a melt, at 10 K/ps from 1,900 to 700 K, at no pressure. r²SCAN relaxed the cells to zero pressure, though a cube keeps a shear stress of about 1 GPa, and aged them: it put a vacancy (neutral, and +2) or a proton at each O, or a hydride beside each metal atom, relaxed, undid that and relaxed again, and kept any form that was over 0.04 eV lower with no O–O or metal–metal bond. A wider search can still find lower ones. A sputtered or ALD film isn't made so, and its structure may differ.", "known_errors": "An initial-state shift can have the wrong sign beside a defect: in our first 450 or so defects, r²SCAN's hole added 0.4 to 1.0 eV at a hydroxyl, and took 0.3 to 1.0 eV from a metal with trapped electrons, 0.2 ± 0.1 from a hydride's metal and 0.1 ± 0.2 from an O beside a vacancy. Beside a charged defect that was alone, with no free carriers, the shifts would be roughly 0.2 eV higher for each positive charge and lower for each negative one, which can be 100% of them, and that isn't added. The few drawn atoms leave the zero of the shifts with a hole unsure by about 0.04 eV, or 8% of a shift of 0.5 eV. In five defects' cells, a cutoff of 600 eV or four k-points moved r²SCAN's shifts by at most 0.01 eV, or 2% of their mean size. Between gases, such shifts were within about 5% of those of PySCF with all electrons, though each metal had only two or three gases. No larger cell was tried, and no second code has repeated a film.", "lab_check": "Against hydroxyls' measured O 1s shifts in eight crystalline hydroxides and oxyhydroxides, r²SCAN's were 14% (0.16 eV) off on average, mostly too small, which passes our bar of 25%. LAK's and HSE06's were 12% off. In amorphous InGaZnO₄, ZnGa₂O₄ and ZnAl₂O₄, seven separations of O 1s from a metal's line, less the same in that metal's own oxide, were 92% (0.23 eV) off in r²SCAN, which misses that bar, though the sources themselves scatter by 0.1 to 0.3 eV. The shifts of metal–metal bonds in GaSe and InSe had the right sign and were 33% too small, but are too few for a test. No shift at a vacancy or a hydride was checked.", "series": "XPS shifts: added H atoms in amorphous In–Ga oxide (In:Ga = 1:1)", "cell": {"name": "cell 3, site 111", "atoms_with_no_defect": "In36 Ga36 O108", "side_Å": 13.2, "film's_density_g/cm³": 6.02}, "charge": "−1", "hydrogen_is": "a hydroxyl", "atoms_within_4_Å_of_the_defect_or_described_below,_by_their_numbers_in_this_cell,_xyz_in_Å": "H 180: 0.00 0.00 0.00; O 167: -0.62 -0.52 -0.54; O 147: 1.85 1.29 -0.08; Ga 66: -2.39 -0.25 0.22; In 31: -0.13 -0.15 -2.60; O 83: -1.76 -1.01 1.72; O 132: -0.34 1.83 -1.93; Ga 44: 0.84 2.70 -0.72; O 111: -2.44 1.60 0.04; O 131: 0.87 -0.65 2.76; Ga 42: 0.17 -2.73 -1.15; Ga 55: 2.12 -2.25 0.21; In 21: 2.29 0.86 1.99; In 11: -0.39 -2.62 2.11; O 170: -1.01 -2.11 -2.55; O 145: 3.35 -0.88 0.70; Ga 54: -2.14 2.33 -1.63; O 102: -0.89 -3.48 0.18; O 113: 1.51 -1.35 -2.98; O 165: 0.18 3.68 0.70; In 4: 3.69 0.49 -0.89; O 79: -3.67 -1.16 -0.69", "about_this_form": ["Its H is bonded as at charge +1, and metals nearby trap the two further electrons. Except in Ga-rich films with no In, such forms nearly always lie over their site's form at +1 in HSE06, even with the Fermi level at the conduction edge.", "The film doesn't go back once this defect is undone, so its changes include a lasting rearrangement."], "atoms": [{"line": "O 1s of atom 167", "is": "a hydroxyl's O", "neighbours_(and_how_many_O_each_metal_has)": "Ga at 1.94 Å (4 O), In at 2.15 Å (5 O); H at 0.970 Å", "from_the_defect_Å": 0.97, "in_the_perfect_film": "Ga at 1.80 Å (4 O), Ga at 1.93 Å (4 O), In at 2.24 Å (5 O)", "moved_from_there_Å": 1.66, "initial-state_shift_in_r²SCAN_eV": 0.78, "of_which_the_change_from_the_perfect_film_eV": 0.76, "shift_with_the_hole_eV": {"r²SCAN": 1.5, "LAK": 1.6, "HSE06": 1.49}}, {"line": "Ga 2p of atom 55", "is": "a metal with a share of the trapped electrons", "neighbours": "O at 1.88, 1.90 and 1.96 Å; nearest metal Ga at 2.43 Å", "from_the_defect_Å": 3.1, "in_the_perfect_film": "O at 1.80, 1.85, 1.86 and 1.89 Å; nearest metal In at 3.04 Å", "moved_from_there_Å": 0.15, "s_electrons_gained_in_r²SCAN": 0.13, "initial-state_shift_in_r²SCAN_eV": 0.0, "of_which_the_change_from_the_perfect_film_eV": -0.17, "shift_with_the_hole_eV": {"r²SCAN": -0.4, "LAK": -0.43, "HSE06": -0.44}}, {"line": "Ga 2p of atom 42", "is": "a metal with a share of the trapped electrons", "neighbours": "O at 1.86, 1.91 and 1.93 Å; nearest metal Ga at 2.43 Å", "from_the_defect_Å": 2.97, "in_the_perfect_film": "O at 1.78, 1.84, 1.85 and 1.93 Å; nearest metal In at 2.95 Å", "moved_from_there_Å": 0.7, "s_electrons_gained_in_r²SCAN": 0.06, "initial-state_shift_in_r²SCAN_eV": 0.06, "of_which_the_change_from_the_perfect_film_eV": 0.09, "shift_with_the_hole_eV": {"r²SCAN": -0.32, "LAK": -0.35, "HSE06": -0.38}}], "other_atoms_within_4_Å": {"columns": "the atom (and its neighbours), its distance from the defect in Å, its initial-state shift in r²SCAN, and the change in that from the perfect film, in eV", "rows": ["O 147 (In2Ga) 2.26 0.26 0.26", "Ga 66 (4 O) 2.41 0.04 -0.19", "In 31 (5 O) 2.61 0.24 -0.09", "O 83 (InGa2) 2.66 -0.40 -0.20", "O 132 (InGa2) 2.68 0.20 -0.25", "Ga 44 (4 O) 2.92 0.10 0.04", "O 111 (InGa2) 2.92 0.15 0.05", "O 131 (In4) 2.96 -0.23 0.04", "In 21 (6 O) 3.15 0.08 0.05", "In 11 (6 O) 3.39 -0.31 -0.03", "O 170 (In2Ga) 3.46 -0.12 -0.25", "O 145 (In3Ga) 3.53 0.22 -0.11", "Ga 54 (4 O) 3.56 0.01 -0.01", "O 102 (InGa2) 3.59 -0.23 0.04", "O 113 (In2Ga) 3.60 -0.23 -0.04", "O 165 (In3Ga) 3.75 0.04 -0.15", "In 4 (5 O) 3.83 0.21 0.06", "O 79 (InGa2) 3.91 -0.04 -0.18"]}, "initial-state_shifts_in_r²SCAN_of_the_cell's_107_O_other_than_a_hydroxyl's": {"mean_change_from_the_perfect_film_of_the_11_within_4_Å_eV": -0.07, "greatest_eV": {"here": 0.85, "at_the_same_sites_in_the_perfect_film": 0.81}, "number_over_+0.8_eV": {"here": 1, "at_the_same_sites_in_the_perfect_film": 1}}, "rough_addition_to_the_shifts_beside_the_defect_if_it_were_alone,_with_no_background_or_free_carriers,_as_a_point_charge_in_the_film's_calculated_static_permittivity_eV": -0.2, "mean_seconds_for_one_hole_on_16_vCPUs,_with_the_last_two_starting_from_r²SCAN's_orbitals": {"the start in PBEsol": 295, "r²SCAN": 494, "LAK": 703, "HSE06": 3113}, "run_times": ["r²SCAN ground state, with core levels and field gradients, in VASP, 2 runs (180 to 181 atoms): 501 to 791 s each on 16 vCPUs (AMD EPYC, Intel Xeon).", "single points with a core hole in r²SCAN, then LAK, then HSE06, in VASP, 3 runs (181 atoms): 3,507 to 5,430 s each on 16 vCPUs (AMD EPYC, Intel Xeon).", "LAK ground state, with core levels and field gradients, in VASP (181 atoms): 1,049 s on 16 vCPUs (AMD EPYC).", "HSE06 ground state, with core levels and field gradients, in VASP (181 atoms): 3,629 s on 16 vCPUs (Intel Xeon)."]}